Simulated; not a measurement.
{"formula": "Co3Ni5", "space_group": "Pmm2", "property": "relaxed structure and formation energy", "method": {"name": "r²SCAN", "program": "dft", "known_error": "On magnetic metals in our tests, it missed measured formation enthalpies by 0.08 eV per atom and volumes by 2% on average. Its competing phases and elements may have used any of our builds. Put on one zero, their energies agreed within 0.13 meV per atom in nine of ten, but about one magnetic run in fifty ended in another state."}, "notes": ["A learned potential took the relaxation's first steps, and DFT finished it. No distortion of lower symmetry was looked for, except any that an order of spins or orbitals brings, so the crystal may be unstable against one.", "The hull is built from a list of measured and predicted phases of these elements, in the same method. Most of those were relaxed by a learned potential and then loosely by DFT, which in a few left the potential's cell as it was.", "In our tests the cohesive energies of 22 transition metals missed by 0.4 eV per atom on average, and a compound carries its elements' errors in proportion.", "The states at the Fermi level are averaged over about 0.1 eV.", "A label such as Co1 counts that element's sites, in the structure's order.", "The formation energy is relative to ferromagnetic fcc Co (lower in r²SCAN than its usual form) and ferromagnetic fcc Ni.", "r²SCAN puts the magnetic metals Cr, Fe and Co too low in energy beside many of their compounds, so one that has been made can seem unstable, most of all where that element is among its competing phases. In our tests, the formation energies of CoSb, Co₂P, Zr₂Co, HfCo₂, FeGe, FeSi and Cr₃Si lay about 0.1 to 0.2 eV per atom above measured ones, but those of Pt's alloys with Cr or Fe (CrPt₃, FePt, FePt₃ and Fe₃Pt) lay about as far below.", "r²SCAN can give a metal moments that are too large, or that the real one lacks, and can choose the wrong order."], "values": {"formation_energy_eV_per_atom": 0.014, "energy_above_hull_meV_per_atom": 33, "cohesive_energy_eV_per_atom": 4.67, "band_gap_eV": 0.0, "states_at_fermi_level_per_eV_per_atom": 1.13, "unenhanced_sommerfeld_coefficient_mJ_per_K2_per_mol_of_atoms": 2.65, "density_g_per_cm3": 9.23, "volume_Å3_per_atom": 10.58, "magnetic_order": "ferromagnetic", "kind_of_order_is_decided_in_this_method": true, "net_moment_μB_per_formula_unit": 9.1, "dimensions_of_bonding": 3, "is_polar": true, "nearest_neighbours_Å": {"Co–Co": 2.44, "Co–Ni": 2.45, "Ni–Ni": 2.45}, "neighbours": {"Co1": "6 Co (2 at 2.44, 2 at 2.46 and 2 at 2.49 Å) and 6 Ni (4 at 2.46 and 2 at 2.48 Å) [anticuboctahedron]", "Co2": "8 Co (2 at 2.44, 2 at 2.46 and 4 at 2.47 Å) and 4 Ni (2 at 2.47 and 2 at 2.50 Å) [anticuboctahedron]", "Co3": "4 Ni (2 at 2.45 and 2 at 2.46 Å) and 8 Co (2 at 2.46, 4 at 2.47 and 2 at 2.49 Å) [anticuboctahedron]", "Ni1 and Ni3": "10 Ni at 2.45 to 2.48 Å and 2 Co at 2.46 to 2.48 Å [anticuboctahedron]", "Ni2": "12 Ni at 2.45 to 2.48 Å [anticuboctahedron]", "Ni4": "4 Co (2 at 2.45 and 2 at 2.50 Å) and 8 Ni (4 at 2.45, 2 at 2.46 and 2 at 2.47 Å) [anticuboctahedron]", "Ni5": "6 Ni (2 at 2.45, 2 at 2.46 and 2 at 2.48 Å) and 6 Co (4 at 2.46 and 2 at 2.47 Å) [anticuboctahedron]"}, "lowest_mixture_of_other_formulas": [{"formula": "CoNi", "space_group": "Pmma", "share_of_atoms": 0.679, "formation_energy_eV_per_atom": -0.024, "structure_is_from": "our own calculations"}, {"formula": "CoNi8", "space_group": "I4/mmm", "share_of_atoms": 0.321, "formation_energy_eV_per_atom": -0.007, "structure_is_from": "Alexandria"}], "energy_above_that_mixture_meV_per_atom": 33}, "structure": {"cell": {"a": 2.457, "b": 3.998, "c": 8.614}, "sites": [["Co", "1a", 0, 0, 0], ["Co", "1b", 0, 0.5, 0.1626], ["Co", "1c", 0.5, 0, 0.2514], ["Ni", "1a", 0, 0, 0.4988], ["Ni", "1b", 0, 0.5, 0.6642], ["Ni", "1c", 0.5, 0, 0.7493], ["Ni", "1d", 0.5, 0.5, 0.4155], ["Ni", "1d", 0.5, 0.5, 0.9137]], "relaxed_in": "r²SCAN", "before_relaxation": {"source": "a calculated one from the Alexandria database", "space_group": "Pmm2", "cell": {"a": 2.476, "b": 4.045, "c": 8.687}, "sites": [["Co", "1a", 0, 0, 0], ["Co", "1b", 0, 0.5, 0.1618], ["Co", "1c", 0.5, 0, 0.2479], ["Ni", "1a", 0, 0, 0.497], ["Ni", "1b", 0, 0.5, 0.6624], ["Ni", "1c", 0.5, 0, 0.7491], ["Ni", "1d", 0.5, 0.5, 0.4119], ["Ni", "1d", 0.5, 0.5, 0.9139]]}}, "notes_on_the_results": {"notes": ["Another structure of this formula, one from Alexandria in space group P2/m, lies 16 meV per atom below the crystal. That structure has a formation energy of −0.001 eV per atom and 10.6 Å³ per atom, and is listed with 8 atoms in its primitive cell. On its own mesh of k-points, that structure's gap is zero in r²SCAN."]}, "run_times": {"relaxation_and_ground_state": ["The learned potential PET-OMat, first guess at the structure, which DFT may not use (8 atoms): 8 s on 4 vCPUs (Intel Xeon).", "r²SCAN single point, 53 runs: from 13 s (8 atoms, 360 k-points, light settings) to 76 s (16 atoms, 168 k-points, spin-polarised, light settings) on 4 vCPUs (AMD EPYC), summing to 41 min.", "r²SCAN single point, 5 runs (spin-polarised): from 17 s (16 atoms, 180 k-points, light settings) to 43 s (16 atoms, 504 k-points) on 16 vCPUs (AMD EPYC), summing to 2.4 min.", "r²SCAN relaxation, 4 runs (spin-polarised): from 24 s (8 atoms, 462 k-points, 5 steps) to 50 s (16 atoms, 264 k-points, 7 steps) on 16 vCPUs (AMD EPYC), summing to 2.5 min.", "r²SCAN single point with band energies (8 atoms, 1,008 k-points, bands at 431 k-points, spin-polarised): 39 s on 16 vCPUs (AMD EPYC).", "Together these used 4.2 vCPU-hours."]}}